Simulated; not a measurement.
{"fragment": "NHCHCHN", "formula": "C2H3N2", "face": "NiAl(110)", "about": "Part of a network of reactions for the thermal atomic layer deposition of NiAl on itself. The slab was cut from the crystal at rev-vdW-DF2's lattice (a = 2.881 Å), and is 6.2 Å thick, with its lowest 50% of atoms held and Al and Ni outermost. In rev-vdW-DF2 it had the lowest surface energy of 8 endings of 5 low-index faces that aren't polar, each in its smallest cell, at chemical potentials midway between those of the film's equilibria with its two neighbouring solids. In rev-vdW-DF2's tests of this slab with Cl, CO and an adatom, a finer k-mesh than the energies' moved an energy of adsorption by up to 0.02 eV (1.2%), a wider cell (where the site was the same) by 0.01 eV (1.1%), and more held layers by 0.04 eV (2.9%), where the percentages are of those energies' mean size.", "method": "Plane-wave PAW DFT. rev-vdW-DF2 made the structures and vibrations, from starts that learned potentials proposed, and r²SCAN+rVV10, optB88-vdW and RPBE are single points on those structures. optB88-vdW is close kin to rev-vdW-DF2, so their agreement shows little, and RPBE has no dispersion, so it binds large fragments too weakly. A star marks what is adsorbed. Each fragment is alone in its cell on a clean face, where a film that grows is crowded and rough. Energies are electronic, with no zero-point energy unless they say so. The slab is Al32Ni32, with its lowest 32 atoms held, in a cell of 0.94 nm² by 22.5 Å, with a dipole correction. Its k-mesh is 2×2 shifted for structures and 3×3 for energies, which are extrapolated from a Gaussian smearing of 0.2 eV. Each energy had a search for lower electronic states. rev-vdW-DF2's also tested for a magnet, and the other methods have spin only where it found one. Free molecules and solids were relaxed in rev-vdW-DF2 too, in cells and meshes of their own, and each method has one cutoff for them and the slab. Atoms count as bonded within 1.22 times the sum of their covalent radii plus 0.1 Å, and hollows of different stacking aren't told apart. Wavenumbers are with the slab held still, so by the reduced mass the stretch of a bond to one of its atoms is too low, by up to about half where that atom is much the lighter.", "search": "The learned potential PET-MAD relaxed 112 starts, which were made by docking it at random sites. It then tried 64 changes to the lowest. Another learned potential relaxed 144 more starts. DFT relaxed 5 of the proposed structures.", "known_errors": ["Against 9 binding energies of H, O and small molecules on Ru, Rh and Ir, derived from measurements, the mean absolute error was 0.33 eV (29% of the mean size) in rev-vdW-DF2, 0.49 (43%) in r²SCAN+rVV10, 0.33 (29%) in optB88-vdW and 0.29 (25%) in RPBE. In rev-vdW-DF2, all of them were too strong. RPBE's error is mostly that of NH₃ and two alkanes, which it binds too weakly or not at all. In rev-vdW-DF2, 7 differences between them of over 0.2 eV (0.61 on average) were 25% off, and 100% had the right sign. So rev-vdW-DF2 missed our pass mark (0.2 eV and 25%, with differences under 50% off and 85% right in sign). Trends between faces are barely tested. No measured case had a halogen, a precursor or a large ligand, or was on Mo or a compound.", "A random 75 early fragments were searched again, about three times as hard and from another seed. In rev-vdW-DF2 that found a state over 0.1 eV lower (3% of a mean formation energy) in 6 of them, by at most 0.8 eV. The larger ones among them had had about 50 to 65 starts on PET-MAD, where later ones have 112."], "first_starts_that_became_something_else_on_PET-MAD": {"cyclo[CH(NH)CHN]*": 1}, "formation_energy_eV": {"reaction": "2 NH3(g) + 2 CH4(g) → NHCHCHN* + 5.5 H2(g)", "rev-vdW-DF2": 2.52, "r²SCAN+rVV10": 2.92, "optB88-vdW": 2.34, "RPBE": 3.93, "range": "1.59 eV, 54% of their mean size (0.58 eV without RPBE)", "signs": "agree"}, "in_rev-vdW-DF2": {"bonded": "N to 2 Al and 2 Ni; N to 1 Al", "bonds_to_the_slab_Å": {"N1–Al(s)": [1.94, 2.36], "N1–Ni(s)": [2.01, 2.01], "N6–Al(s)": [1.89]}, "own_bonds_Å": {"N1–C2": 1.38, "C2–H3": 1.09, "C2–C4": 1.39, "C4–H5": 1.09, "C4–N6": 1.34, "N6–H7": 1.02}, "bader_charge_e": -1.66, "bader_charges_e": {"N1": -1.55, "C2": 0.36, "H3": 0.03, "C4": 0.47, "H5": 0.04, "N6": -1.39, "H7": 0.38}, "work_function_eV": {"clean": 4.89, "with_it": 4.21}, "d_band_centre_of_the_bonded_atoms_when_clean_eV": -1.53, "largest_move_of_a_slab_atom_Å": 0.31, "poses_and_their_eV_above_it_on_the_structures_mesh": [["N to 2 Al and 2 Ni; N to 1 Al", 0.0], ["N to 2 Al and 1 Ni; N to 1 Al and 1 Ni", 0.02], ["N to 1 Al and 2 Ni; C to 1 Ni; N to 1 Al", 0.04], ["N to 1 Al and 2 Ni; N to 1 Al", 0.22]], "structure_Å": "N1 0.00 0.00 0.87; C2 -0.09 0.06 2.25; H3 0.64 -0.46 2.87; C4 -1.11 0.78 2.84; H5 -1.20 0.85 3.93; N6 -2.00 1.41 2.05; H7 -2.74 1.94 2.51; Al(s) -1.84 1.30 0.17; Al(s) 1.41 -1.00 -0.01; Ni(s) 0.76 1.59 -0.10; Ni(s) -1.25 -1.24 -0.10"}, "run_times": ["a search for a fragment's poses with the learned potential PET-MAD (71 atoms): 448 s on 16 vCPUs (Intel Xeon).", "relaxations with a learned potential, and not DFT (71 atoms): 21 s on one shared H100.", "rev-vdW-DF2 relaxation of a slab, 6 runs (64 to 71 atoms): 23 to 121 s each on 16 vCPUs (AMD EPYC).", "rev-vdW-DF2 single point on a slab, with a search for lower electronic states, 4 runs (64 to 71 atoms): 11 to 278 s each on 16 vCPUs (AMD EPYC).", "r²SCAN+rVV10 single point on a slab, with a search for lower electronic states, 2 runs (64 to 71 atoms): 71 to 114 s each on 16 vCPUs (AMD EPYC).", "optB88-vdW single point on a slab, with a search for lower electronic states, 2 runs (64 to 71 atoms): 18 to 41 s each on 16 vCPUs (AMD EPYC).", "RPBE single point on a slab, with a search for lower electronic states, 2 runs (64 to 71 atoms): 17 to 32 s each on 16 vCPUs (AMD EPYC).", "rev-vdW-DF2 force constants of an adsorbate by finite differences in the DFT code, 2 runs (71 atoms): 253 to 336 s each on 16 vCPUs (AMD EPYC)."]}